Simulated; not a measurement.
{"formula": "C5H8LiNO4", "space_group": "P2_12_12_1", "property": "relaxed structure and formation energy", "method": {"name": "r²SCAN+rVV10", "program": "dft", "known_error": "On molecular and organic crystals with hydrogen in our tests, none with a Hubbard U, it put 14 formation energies 0.1 eV per atom below their measured enthalpies, and made volumes 5% too small, on average. Its competing phases and elements may have used any of our builds. Put on one zero, their energies agreed within 0.13 meV per atom in nine of ten, but about one magnetic run in fifty ended in another state."}, "notes": ["The hull is built from a list of measured and predicted phases of these elements, in the same method. Most of those were relaxed by a learned potential and then loosely by DFT, which in a few left the potential's cell as it was.", "The formation energy leaves out zero-point energy, which matters with so much hydrogen, and in our tests those of compounds rich in N–H bonds lay 0.06 to 0.19 eV per atom below their measured enthalpies.", "An organic compound can lie far above the hull and still keep, since its bonds change only over high barriers.", "The groups are judged by their atoms' distances, and leave out bonds to metals.", "A label such as C1 counts that element's sites, in the structure's order.", "The formation energy is relative to bcc Li, graphite, O₂ molecules, N₂ molecules and H₂ molecules.", "Another structure of this formula may hold other molecules, as an isomer does, and then isn't a form of the same compound.", "The gap in r²SCAN+rVV10 is typically 20 to 30% too narrow, by our tests."], "structure": {"cell": {"a": 5.19, "b": 7.972, "c": 15.326}, "sites": [["Li", "4a", 0.046, 0.2068, 0.1564], ["C", "4a", 0.0679, 0.933, 0.9456], ["C", "4a", 0.068, 0.7539, 0.9092], ["C", "4a", 0.0821, 0.2666, 0.6775], ["C", "4a", 0.1556, 0.5157, 0.5998], ["C", "4a", 0.233, 0.8778, 0.1978], ["O", "4a", 0.0385, 0.8446, 0.2435], ["O", "4a", 0.2126, 0.9785, 0.6692], ["O", "4a", 0.2377, 0.3539, 0.8985], ["O", "4a", 0.2379, 0.3504, 0.0782], ["N", "4a", 0.2213, 0.4242, 0.669], ["H", "4a", 0.0518, 0.7738, 0.7672], ["H", "4a", 0.0321, 0.1686, 0.5466], ["H", "4a", 0.0496, 0.9428, 1.0162], ["H", "4a", 0.0748, 0.4017, 0.8782], ["H", "4a", 0.1473, 0.53, 0.2127], ["H", "4a", 0.2402, 1.004, 0.9267], ["H", "4a", 0.2599, 0.7036, 0.8979], ["H", "4a", 0.2221, 0.3395, 0.9615]], "relaxed_in": "r²SCAN+rVV10", "before_relaxation": {"source": "a measured one from the Crystallography Open Database", "space_group": "P2_12_12_1", "cell": {"a": 5.275, "b": 8.022, "c": 15.865}, "sites": [["Li", "4a", 0.0403, 0.2112, 0.155], ["C", "4a", 0.0584, 0.9241, 0.9405], ["C", "4a", 0.0589, 0.7475, 0.9045], ["C", "4a", 0.0895, 0.2606, 0.6788], ["C", "4a", 0.161, 0.5076, 0.6029], ["C", "4a", 0.231, 0.8832, 0.1995], ["O", "4a", 0.0497, 0.8514, 0.248], ["O", "4a", 0.2238, 0.9764, 0.668], ["O", "4a", 0.2388, 0.3476, 0.9032], ["O", "4a", 0.2389, 0.3584, 0.0818], ["N", "4a", 0.2297, 0.4159, 0.6688], ["H", "4a", 0.028, 0.768, 0.7727], ["H", "4a", 0.032, 0.169, 0.5592], ["H", "4a", 0.047, 0.934, 0.9985], ["H", "4a", 0.095, 0.376, 0.8883], ["H", "4a", 0.156, 0.544, 0.2036], ["H", "4a", 0.212, 0.986, 0.9255], ["H", "4a", 0.232, 0.704, 0.8907], ["H", "4a", 0.235, 0.334, 0.9565]]}}, "values": {"formation_energy_eV_per_atom": -0.731, "energy_above_hull_meV_per_atom": 94, "cohesive_energy_eV_per_atom": 4.68, "band_gap_eV": 5.14, "gap_is_direct": false, "least_direct_gap_eV": 5.19, "density_g_per_cm3": 1.6, "volume_Å3_per_atom": 8.34, "magnetic_order": "none", "covalent_groups_of_non_metals_per_formula_unit": {"C5H6NO3": 1, "H2O": 1}, "dimensions_of_bonding": 1, "is_polar": false, "nearest_neighbours_Å": {"O–H": 0.98, "N–H": 1.02, "C–H": 1.09, "C–O": 1.25, "Li–O": 1.87}, "neighbours": {"Li": "4 O at 1.87 to 1.95 Å [LiO₄ tetrahedron, angles 100 to 120°]", "C1 and C2": "2 H at 1.09 to 1.10 Å (107 to 108° apart) and 2 C at 1.50 to 1.54 Å (C–C–C 104 to 105°)", "C3": "1 H at 1.10 Å, 1 N at 1.45 Å and 2 C at 1.53 and 1.54 Å", "C4": "1 O at 1.25 Å, 1 N at 1.33 Å (O–C–N 125°) and 1 C at 1.50 Å", "C5": "2 O at 1.26 Å (124° apart) and 1 C at 1.53 Å", "O1, O2 and O4": "1 C at 1.25 to 1.26 Å and 1 Li at 1.93 to 1.95 Å", "O3": "2 H at 0.98 Å (107° apart) and 1 Li at 1.87 Å", "N": "1 H at 1.02 Å and 2 C at 1.33 and 1.45 Å (C–N–C 115°)", "H1, H2, H3, H6 and H7": "1 C at 1.09 to 1.10 Å", "H4 and H8": "1 O at 0.98 Å, facing 1 O at 1.77 to 1.79 Å (O–H···O 168 to 174°)", "H5": "1 N at 1.02 Å, facing 1 O at 1.89 Å (N–H···O 149°)"}, "lowest_mixture_of_other_formulas": [{"formula": "NH3·H2O", "space_group": "Pbca", "share_of_atoms": 0.368, "formation_energy_eV_per_atom": -0.675}, {"formula": "H2O", "space_group": "R-3", "share_of_atoms": 0.237, "formation_energy_eV_per_atom": -1.067, "structure_is_from": "the Materials Project"}, {"formula": "C", "share_of_atoms": 0.237}, {"formula": "Li2CO3", "space_group": "C2/c", "share_of_atoms": 0.158, "formation_energy_eV_per_atom": -2.05, "structure_is_from": "the Materials Project"}], "energy_above_that_mixture_meV_per_atom": 94}, "measured": ["Measured at 299 K: a = 5.275 Å, b = 8.022 Å and c = 15.865 Å (Schreuer, Zeitschrift für Kristallographie - New Crystal Structures 215, 371, 2000; COD 8101274). The relaxed volume is 5.5% smaller. In the measured cell, the relaxed fractional coordinates put every atom but H within 0.12 Å of its measured place, and every H within 0.29 Å. A measured place of H is often rough, above all where it was found with X-rays, which hardly see H and put it too near the atom that it is bonded to.", "Measured: volume 8.83 Å³/atom (299 K, diffraction)."], "notes_on_the_results": {"notes": ["DFT reaches this structure both by itself and after a learned potential has taken the relaxation's first steps. No distortion of lower symmetry was looked for, except any that an order of spins or orbitals brings, so the crystal may be unstable against one.", "Its volume ends 6% smaller than in the measured structure from which it began. The calculation leaves out thermal and zero-point expansion.", "The strongest bonds, judged by their lengths, form chains, and the shortest contact between those is O–H at 1.77 Å. Between atoms other than H it is O–O at 2.74 Å.", "Another structure of this formula, a measured one (COD 7204677) in space group P1, lies 9 meV per atom below the crystal. That structure has a formation energy of −0.740 eV per atom and 8.0 Å³ per atom, and is listed with 38 atoms in its primitive cell. On its own mesh of k-points, that structure's gap is 5.5 eV in r²SCAN+rVV10.", "No moments survive from a start with parallel spins.", "The band gap is indirect, from Γ to a point near k = (0.35, 0, 0). The least direct gap lies at Γ. Here k is in the reciprocal axes of the conventional cell."]}, "run_times": {"relaxation_and_ground_state": ["The learned potential PET-MAD, first guess at the structure, which DFT may not use (76 atoms): 36 s on 4 vCPUs (AMD EPYC).", "r²SCAN+rVV10 single point, 2 runs (76 atoms, 12 k-points, spin-polarised): 17 s each on 16 vCPUs (AMD EPYC).", "r²SCAN+rVV10 relaxation, 4 runs (76 atoms): from 23 s (8 k-points, 10 steps) to 43 s (12 k-points, 13 steps) on 16 vCPUs (AMD EPYC), summing to 2.1 min.", "r²SCAN+rVV10 single point with band energies, 2 runs (76 atoms, 16 k-points): 17 s (bands at 11 k-points) and 36 s (bands at 37 k-points) on 16 vCPUs.", "Together these used 60 vCPU-minutes."]}}